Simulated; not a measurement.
{"formula": "PaPuO4", "space_group": "R-3m", "property": "Bader charges", "method": {"name": "r²SCAN+U (U = 1 eV on Pu), with Bader's analysis of the density", "program": "our DFT code", "known_error": "In our tests on over 100 crystals, our DFT code's and VASP's mean charges of an element differed by 0.01 e in the median, and by about 0.3 e at most, in perchlorates, where our DFT code's match a calculation with all the electrons."}, "notes": ["A Bader charge is not an oxidation state: in a salt it's usually smaller, and in an alloy it also counts how the atoms share the space.", "Our own script averages the atoms' charges, and gives any maximum of the density on a bond between two like atoms of a non-metal or metalloid to those atoms.", "The values leave out spin–orbit coupling.", "The remaining notes are on the crystal's structure and ground state.", "Few compounds of Pa have been made, so a missing competing phase is likelier than usual.", "The ground state's two gaps alone don't show whether spin–orbit coupling has inverted the bands.", "With spin–orbit coupling a gap in r²SCAN+U is usually too narrow, unless the bands are inverted, so it needn't be nearer the real one than the gap without.", "r²SCAN+U can choose the wrong magnetic order, or give one to a crystal that really has none."], "caution": "The crystal's structure or ground state is in some doubt; see the notes after the results.", "values": {"mean_charges_e": {"Pa": 2.96, "Pu": 2.18, "O": -1.28}, "mean_basin_volumes_Å3": {"Pa": 15.0, "Pu": 17.2, "O": 12.4}}, "structure": {"cell": {"a": 3.895, "c": 18.72}, "sites": [["Pa", "3a", 0, 0, 0], ["Pu", "3b", 0, 0, 0.5], ["O", "6c", 0, 0, 0.1167], ["O", "6c", 0, 0, 0.3676]], "relaxed_in": "r²SCAN+U (U = 1 eV on Pu)", "starting_structure": "a calculated one from the Alexandria database"}, "ground_state": {"method": "r²SCAN+U", "program": "our DFT code", "energy_above_hull_meV_per_atom": 0, "magnetic_order": "antiferromagnetic"}, "notes_on_the_results": {"notes": ["The remaining notes are on the crystal's structure and ground state.", "The ground state's moments on plutonium are the spins alone, without the orbital moments that spin–orbit coupling brings. The real moments on plutonium, and their order, may be quite different, or they may vanish.", "An order of the f orbitals strains the crystal by up to 0.4%, which is averaged out in the structure that is given."]}, "run_times": {"this_property": ["Our DFT code, r²SCAN+U single point with Bader charges (12 atoms, 240 k-points, spin-polarised): 33 s on 16 vCPUs (Intel Xeon)."]}}